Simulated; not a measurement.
{"formula": "GeSi7", "space_group": "P-43m", "property": "point defect", "of": {"defect": "Al on Ge's site"}, "method": {"name": "r²SCAN supercell at one k-point, searched from several starting structures in PBEsol, corrected for its size, and set against HSE06's band edges", "program": "VASP 6.6.1, with our DFT code for the band edges and the permittivity, and pydefect 0.10.1 for the correction", "known_error": "Twenty-four acceptors' levels were 0.26 eV from measured ones on average, and mostly too deep; formation energies were 0.5 eV off for Schottky and Frenkel pairs, nearly all in halides, and a like calculation of neutral oxygen vacancies was 0.8 eV off."}, "notes": ["Charges from +1 to −1 were calculated, in a supercell of 48 atoms whose images lie 9.5 Å apart. There, at one mean-value k-point, away from Γ, VASP relaxed six defect structures with PBEsol, and then, with r²SCAN, the best at each charge that the defect held. A relaxation stops, often at its first step in the second functional, once it is predicted to gain under 4 meV more in the first or 8 meV in the second, and that gain is counted. One that runs out of steps may have up to 50 meV left. The size correction (after Kumagai and Oba) uses a static permittivity of 12.0.", "Only the nearest neighbours are listed, so longer bonds may be left out."], "values": {"host_band_gap_eV": 0.97, "stable_charges": [0, -1], "transition_levels": [{"charges": "0/-1", "above_valence_band_eV": 0.05, "below_conduction_band_eV": 0.92, "kind": "shallow acceptor"}], "formation_energy_with_fermi_level_at_valence_band_top_eV": {"0": 1.24, "-1": 1.29}, "formation_energy_with_fermi_level_in_mid_gap_eV": 0.81, "growth_for_these_energies": {"favours_the_defect": "most", "chemical_potentials_from_elements_at_0_K_eV": {"Al": 0.0, "Ge": 0.0}, "in_equilibrium_with": ["elemental Al", "elemental Si"]}}, "structure": {"cell": {"a": 5.469}, "sites": [["Ge", "1a", 0, 0, 0], ["Si", "3c", 0, 0.5, 0.5], ["Si", "4e", 0.2525, 0.2525, 0.2525]], "relaxed_in": "r²SCAN", "starting_structure": "a calculated one from the Materials Project"}, "ground_state": {"method": "r²SCAN", "program": "our DFT code", "energy_above_hull_meV_per_atom": 4, "magnetic_order": "none"}, "notes_on_the_results": {"notes": ["Aligned by the mean electrostatic potential, HSE06's valence-band top lies 0.25 eV below r²SCAN's, and its conduction-band bottom 0.11 eV above r²SCAN's, whose gap is 0.61 eV with the supercell's settings. Unless it is said below, a deep level stays put while those edges move, so its depth changes by that edge's shift.", "The level (0/−1) is shallow: no deeper state of its hole was found by a search that began in PBEsol, and a hydrogen-like model with a calculated band mass of 0.5 free-electron masses binds it by roughly 0.047 eV.", "At a charge of −1, it has 4 Si at 2.41 Å, where Ge had 4 Si at 2.39 Å.", "These energies put the crystal 4 meV per atom above its competing phases of other formulas, which is within the functional's error, so it is taken as level with them, which narrows the chemical potentials' range or fixes them.", "The remaining notes are on the crystal's structure and ground state.", "At its size, the gap in r²SCAN is typically 20 to 40% too narrow, by our tests, and can be under half the real one."]}, "run_times": {"this_property": ["Our DFT code, r²SCAN single point (8 atoms, 54 k-points): 7 s on 4 vCPUs (Intel Xeon Platinum 8259CL).", "Our DFT code, HSE06 single point with band energies (8 atoms, 5×5×5 k-mesh, bands at 1 k-point): 12 s on 16 vCPUs (AMD EPYC).", "Our DFT code, r²SCAN single point with band energies (8 atoms, 108 k-points, bands at 4 k-points): 5 s on 4 vCPUs (AMD EPYC).", "Our DFT code, r²SCAN DFPT Γ-point phonons, permittivity and Born charges with their ground state (8 atoms, 256 k-points, further k-points of its own for the field's response): 77 s on 4 vCPUs (Intel Xeon 6975P-C).", "pydefect, finite-size charge corrections, 5 runs: 2 to 3 s each on 4 vCPUs (AMD EPYC), summing to 13 s.", "Its runs, timed or not, include those on the perfect crystal, and any on an element, but not those behind its hull of competing phases."]}}